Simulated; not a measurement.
{"formula": "KI", "space_group": "Fm-3m", "property": "the band gap in the modified Becke–Johnson potential, a semilocal stand-in for a hybrid", "method": {"name": "the mBJ potential, starting from the crystal as relaxed in r²SCAN+rVV10", "program": "VASP 6.6.1", "run_in": "mBJ", "in_general": "Tran and Blaha's potential (2009) is made for gaps. It is self-consistent on the ground state's structure and magnetic order, without spin–orbit coupling. In our tests against measured gaps, it erred by 0.2 eV without bias for 29 common s–p semiconductors, where r²SCAN was 0.55 too low. mBJ averaged 0.7 too low for wide-gap insulators, 0.4 for empty d shells and 1.3 for copper(I). Open d shells can be far off. VASP gives the potential and its levels, and our own scripts find the band edges.", "caveats": ["The authors of mBJ fitted its two parameters to the measured band gaps of 23 solids, and this crystal may have been among them."]}, "values": {"band_gap_in_mBJ_in_eV": 5.89, "excess_of_the_least_direct_gap_over_the_band_gap_in_mBJ_in_eV": 0}, "structure": {"cell": {"a": 7.006}, "sites": [["K", "4a", 0, 0, 0], ["I", "4b", 0.5, 0.5, 0.5]], "relaxed_in": "r²SCAN+rVV10", "starting_structure": "a measured one from the Crystallography Open Database"}, "notes_on_the_results": {"notes": ["Band gap in mBJ, by VASP, on the structure that r²SCAN+rVV10 gave: 5.89 eV, direct, at Γ.", "The potential's strength c, which follows from the cell's mean of |∇ρ|/ρ, is 1.30. Becke and Johnson's own potential has c = 1.", "Band gap in r²SCAN+rVV10 itself, by our DFT code in the ground state: 4.58 eV, direct, at Γ."]}, "run_times": {"this_calculation": ["VASP, mBJ ground state and band-edge search (2 atoms, 5×5×5 k-mesh): 37 s on 16 vCPUs (AMD EPYC)."]}}